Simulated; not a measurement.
{"property": "core-level binding energies and their shifts (XPS)", "surface": "amorphous InGaZnO₄ with 6.9 OH per nm²", "species": "InEt3 (triethylindium), adsorbed whole. Its In is bonded to 1 O of the surface.", "structure_from": "r²SCAN+rVV10 in our DFT code relaxed it, after a search with a learned potential. It's the lowest structure found in which the adsorbate stays whole, and its reactions, which may lead lower, weren't searched for. In that functional it lies at -1.56 eV from the clean slab and the free adsorbate.", "series": ["Core levels after adsorption of compounds of In on amorphous InGaZnO₄ with 6.9 OH per nm², changing the ligands", "Core levels after adsorption of the compounds MEt3 on amorphous InGaZnO₄ with 6.9 OH per nm², changing the central atom M"], "slab": "The slab was cut from a glass that the learned potential PET-MAD-S 1.6 quenched from the melt, and that r²SCAN+rVV10 relaxed to zero stress. Its lower part is held, and carries three split water molecules. That potential placed the water, and annealed the slab, and r²SCAN+rVV10 then chose among several forms. Here its cell has 55 O, 12 Zn, 13 In, 12 Ga, 29 H and 6 C in all, on 1.16 nm², which makes 0.86 of the added species per nm². This is one patch of 1.2 nm² of one glass, whose sites differ from each other and from other patches'. The clean face is metastable, as a rearranged form of a slab of 105 atoms lies about 0.4 eV lower in r²SCAN+rVV10.", "definition": "A binding energy is the energy that takes one electron out of that atom's core shell, with the other electrons relaxed and the nuclei held, as in the main line of an X-ray photoelectron spectrum (XPS). It counts from the clean face's vacuum level, with the substrate's own lines held where they are on the clean face, as spectra are aligned in practice. A measured spectrum counts from the sample's Fermi level, and so lies several eV lower, so it's the distances between the lines here, the substrate's included, that compare with one. A shift is this line less the other, so that a positive one is a higher binding energy. Its initial-state part is the change in the depth of the shell's Kohn–Sham level without a hole, and its final-state part is the rest, which is negative where the hole is better screened. Satellites, multiplets and vibrations are left out.", "method": "Plane-wave PAW DFT in VASP 6.6.1, in r²SCAN, HSE06 and PBEsol, all on that one structure, with a cutoff of 450 eV, real-space projectors, Gaussian smearing of 0.05 eV, the Γ point, and the Coulomb kernel cut off across the vacuum. The PAW files are O, Zn, In_d, Ga_d, H and C. Each energy is the difference of two self-consistent total energies, with and without the hole (ΔSCF). The hole is spherical and has no spin, and the rest of the core is frozen. The runs have no spin. The electron leaves the slab. Our own classical correction turns the thin slab, with a hole in every cell, into a thick solid with one hole. It treats the hole as a charge in a layered dielectric (after Komsa and Pasquarello, Phys. Rev. Lett. 110, 095505, 2013), whose permittivity is the slab's own answer to a field in r²SCAN. With a hole the bands' fillings are held, with few or no empty bands, so VASP's warnings of too few bands and of their order are expected. The energy is minimised until a step gains under 3 meV, or for at most 16 steps (twice, if those still gain over 30), in PBEsol from the ground state's orbitals, and then in each other functional from the last one's. That aims at the state which grows out of the ground state, though where the hole pulls an empty level down, electrons can drift into it. Charges are Bader's, from critic2, and count the hole's own. They're only a rough guide to a shift, since a hole makes its atom's basin swell, and the border between two atoms of one element moves easily. So a species' gain of Bader electrons overstates what the hole draws from the slab, most of all where its atom is bonded to the surface. A bond here is a distance within about 0.4 Å of the sum of two covalent radii.", "scale": "The calculation gives only differences, so each functional is made to match one measured line of each element, which no shift depends on: In 3d5/2 at 443.9 eV from the Fermi level in indium (as given by the X-Ray Data Booklet), with HSE06 made to match r²SCAN on InMe3 gas instead; C 1s at 290.84 eV in CH4 gas (as given by Wang and Chong, 2025); O 1s at 539.9 eV in H2O gas (as given by Ozaki et al., 2016); Ga 2p3/2 at 1116.4 eV from the Fermi level in gallium (as given by the X-Ray Data Booklet), with HSE06 made to match r²SCAN on GaMe3 gas instead; Zn 2p3/2 at 1021.8 eV from the Fermi level in zinc (as given by the X-Ray Data Booklet), with HSE06 made to match r²SCAN on ZnMe2 gas instead. ", "known_errors": "Our lab check was on OH, water and small molecules on oxides, half of them on TiO₂. r²SCAN missed 14 measured shifts between two lines of one element in one sample by 0.30 eV on average, or 11% of their mean size (HSE06 by 0.31 eV and PBEsol by 0.29 eV), and by 1.1 at most, and had the right sign in 14 of the 14 of 0.2 eV or more. It missed 4 distances between lines of unlike elements by 0.34 eV on average, or 0.16% (HSE06 by 0.26 eV and PBEsol by 0.53 eV), and by 0.5 at most. That met our own marks. It had no case like this one, with such a species on this sort of substrate, so these values' errors may be larger. The scale of In, Ga and Zn is set in a metallic crystal, and carries over to other materials less well. On such scales r²SCAN's binding energies of gases were off from measurements by -0.1 to +0.1 eV for Sn, -1.2 to -0.3 eV for Ti, -1.1 to -0.3 eV for Cr, +0.3 to +0.4 eV for Fe and +0.2 to +0.9 eV for Co (at most 0.3%), and no other element was tested. A distance between such a line and another element's has that error too, and shifts between like compounds should be surer. On the molecules by which we chose the PAW files, r²SCAN's shifts differed on average from those of all-electron PySCF, whose whole core relaxes, by 0.04 eV for In (2%; 3 molecules; 0.08 eV in the final-state part alone), 0.05 eV for C (1%; 10 molecules; 0.03 eV in the final-state part alone), 0.03 eV for O (2%; 8 molecules; 0.05 eV in the final-state part alone), 0.04 eV for Ga (2%; 4 molecules; 0.29 eV in the final-state part alone) and 0.14 eV for Zn (6%; 3 molecules; 0.29 eV in the final-state part alone). In tests on a few insulators and semiconductors, a line moved by 0.03 eV on average and 0.16 at most with the holes twice as far apart, at the same coverage (21 holes, in PBEsol); by 0.03 eV on average and 0.10 at most with a thicker slab (9 holes, in PBEsol); by 0.01 eV on average and 0.08 at most with a finer k-mesh (15 holes, in PBEsol); by 0.03 eV on average and 0.13 at most with a cutoff of 600 eV and exact projectors (9 holes, in r²SCAN). Between our thin slabs of one compound, the distance of the substrate's own lines from each other varies by up to about 0.4 eV (0.7 in SrTiO₃). No shift of a surface species from a free molecule was checked against measurements, and such a one also has the error of the face's vacuum level. The lines are for this coverage, and include the field of the species in the other cells. In three PBEsol tests outside metals, a quarter of the coverage moved a line by 0.14 to 0.37 eV, or 14 to 27% of the species' change to the vacuum level. A line also depends on its structure: bonds 0.02 Å shorter moved one molecule's Hf 4f by 0.22 eV.", "substrate": {"about": "Its own lines are of a hole on one atom near the clean slab's middle, which is only 5 Å under its outermost atoms, moved by their initial-state shifts to the mean of that element's atoms there.", "binding_energy_eV": {"In 3d5/2": {"r²SCAN": 448.97, "HSE06": 449.05, "PBEsol": 448.82}, "Ga 2p3/2": {"r²SCAN": 1121.72, "HSE06": 1121.84, "PBEsol": 1121.49}, "Zn 2p3/2": {"r²SCAN": 1025.85, "HSE06": 1025.97, "PBEsol": 1025.75}, "O 1s": {"r²SCAN": 534.55, "HSE06": 534.54, "PBEsol": 534.64}}, "standard_deviation_of_those_atoms'_levels_in_r²SCAN_eV": {"In": 0.35, "Ga": 0.36, "Zn": 0.21, "O": 0.43}, "electronic_permittivity_in_the_slab's_middle_in_r²SCAN": 4.0, "change_of_the_vacuum_level_from_the_clean_face's_in_r²SCAN_eV": 0.21}, "lines": [{"line": "In 3d5/2", "atom": "In1", "which_is": "In in InEt3, bonded to 3 C, and to O of the surface", "atoms_like_it_with_itself": 1, "bond_lengths_ang": {"C": [2.2, 2.2, 2.21], "surface O": [2.29]}, "height_over_the_clean_face's_outermost_heavy_atom_ang": 1.9, "binding_energy_eV": {"r²SCAN": 448.36, "HSE06": 448.4, "PBEsol": 448.28}, "shifts": [{"from": "the substrate's own line", "eV": {"r²SCAN": -0.61, "HSE06": -0.65, "PBEsol": -0.55}, "initial-state_part_in_r²SCAN_eV": -0.8, "final-state_part_in_r²SCAN_eV": 0.19}, {"from": "free InEt3's In bonded to 3 C", "eV": {"r²SCAN": -1.77, "HSE06": -1.73, "PBEsol": -1.85}, "initial-state_part_in_r²SCAN_eV": -0.85, "final-state_part_in_r²SCAN_eV": -0.92}], "in_r²SCAN": {"bader_charge_without_and_with_the_hole_e": [1.25, 1.6], "species'_gain_of_bader_electrons_with_the_hole": 0.12, "correction_for_the_hole's_images_already_included_eV": 3.17}}, {"line": "C 1s", "atom": "C2", "which_is": "C in InEt3, bonded to 2 H, C and In", "atoms_like_it_with_itself": 3, "bond_lengths_ang": {"H": [1.09, 1.1], "C": [1.53], "In": [2.2]}, "height_over_the_clean_face's_outermost_heavy_atom_ang": 1.7, "binding_energy_eV": {"r²SCAN": 288.11, "HSE06": 288.19, "PBEsol": 288.18}, "shifts": [{"from": "free InEt3's C bonded to 2 H, C and In", "eV": {"r²SCAN": -1.16, "HSE06": -1.12, "PBEsol": -1.23}, "initial-state_part_in_r²SCAN_eV": -0.35, "final-state_part_in_r²SCAN_eV": -0.81}], "in_r²SCAN": {"bader_charge_without_and_with_the_hole_e": [-0.27, -1.13], "species'_gain_of_bader_electrons_with_the_hole": 0.07, "range_of_the_like_atoms'_initial-state_shifts_from_this_one_eV": [-0.09, 0.16], "correction_for_the_hole's_images_already_included_eV": 3.17}}, {"line": "C 1s", "atom": "C3", "which_is": "C in InEt3, bonded to 3 H and C", "atoms_like_it_with_itself": 3, "bond_lengths_ang": {"H": [1.09, 1.1, 1.1], "C": [1.53]}, "height_over_the_clean_face's_outermost_heavy_atom_ang": 0.9, "binding_energy_eV": {"r²SCAN": 289.21, "HSE06": 289.27, "PBEsol": 289.16}, "shifts": [{"from": "free InEt3's C bonded to 3 H and C", "eV": {"r²SCAN": -1.05, "HSE06": -1.0, "PBEsol": -1.12}, "initial-state_part_in_r²SCAN_eV": -0.02, "final-state_part_in_r²SCAN_eV": -1.03}], "in_r²SCAN": {"bader_charge_without_and_with_the_hole_e": [-0.03, -1.11], "species'_gain_of_bader_electrons_with_the_hole": 0.06, "range_of_the_like_atoms'_initial-state_shifts_from_this_one_eV": [-0.04, 0.07], "correction_for_the_hole's_images_already_included_eV": 3.08}}, {"line": "O 1s", "atom": "O4", "which_is": "surface O bonded to H and Ga, and to In of the species", "atoms_like_it_with_itself": 1, "bond_lengths_ang": {"H": [0.98], "Ga": [1.81], "species In": [2.29]}, "hydrogen_bonds": ["donated to O, 1.86 Å from the H"], "height_over_the_clean_face's_outermost_heavy_atom_ang": -0.2, "binding_energy_eV": {"r²SCAN": 536.54, "HSE06": 536.56, "PBEsol": 536.48}, "shifts": [{"from": "the substrate's own line", "eV": {"r²SCAN": 2.0, "HSE06": 2.02, "PBEsol": 1.84}, "initial-state_part_in_r²SCAN_eV": 0.82, "final-state_part_in_r²SCAN_eV": 1.18}], "in_r²SCAN": {"bader_charge_without_and_with_the_hole_e": [-1.3, -0.84], "correction_for_the_hole's_images_already_included_eV": 2.94}}], "agreement_of_the_functionals": {"shifts_whose_sign_they_agree_on": 5, "shifts_whose_sign_they_disagree_on": 0, "their_mean_span": "0.13 eV, or 10% of the shifts' mean size"}, "clean_face's_top_atoms'_binding_energies_in_r²SCAN_eV": ["O bonded to H, Ga and In, 2.7 Å deep: 535.99", "O bonded to H, Ga and In, 0.3 Å deep: 537.20", "In bonded to 5 O, 1.4 Å deep: 449.67", "O bonded to H and Ga, 0.0 Å deep: 536.09", "O bonded to H and Ga, 0.4 Å deep: 536.46", "O bonded to H and 2 Zn, 1.8 Å deep: 536.45", "O bonded to H, In and Zn, 0.5 Å deep: 535.83"], "structure": {"about": "In Å, with z along the outward normal. The atoms with lines are numbered, and the rest of the species and the slab's nearest atoms follow.", "cell_ang": [[10.829, 0.0, 0.0], [0.318, 10.751, 0.0], [0.0, 0.0, 26.0]], "atoms": ["In1 0.00 0.00 0.00", "C2 -2.08 -0.68 -0.18", "C3 -2.93 0.32 -0.97", "O4 0.02 0.98 -2.07", "C 1.17 -2.79 -0.97", "C 1.63 -1.41 -0.50", "H 2.00 -3.44 -1.27", "H 0.49 -2.72 -1.84", "H 0.60 -3.31 -0.19", "H 2.21 -0.91 -1.28", "H 2.30 -1.51 0.37", "C 1.51 2.72 0.34", "C 0.55 1.81 1.12", "H 1.03 3.09 -0.57", "H 1.81 3.60 0.93", "H 2.42 2.20 0.04", "H -0.35 2.36 1.40", "H 1.02 1.50 2.06", "H -2.94 1.30 -0.49", "H -2.53 0.48 -1.98", "H -3.98 0.01 -1.07", "H -2.08 -1.67 -0.65", "H -2.51 -0.82 0.82", "H -0.42 1.85 -2.05", "Ga 1.54 1.13 -3.05", "H 4.14 -1.14 -1.46", "H -3.21 -1.41 -2.49", "H 2.13 -6.11 -1.31", "H -0.84 4.31 -1.71", "O 4.76 -1.07 -2.20", "O 2.17 -0.36 -3.92", "O -0.90 3.62 -2.38", "O -0.35 -2.34 -4.40", "O 2.72 -6.03 -2.06", "O 3.32 1.38 -2.50", "O -3.33 -2.12 -3.14", "Zn 2.28 -4.98 -3.65", "O 2.80 -3.19 -3.99", "Ga 1.46 -1.96 -4.42", "O 1.45 2.66 -4.08", "H 4.55 -4.89 -1.87", "Ga 4.10 0.04 -3.66", "H -3.55 3.46 -2.84", "Ga 0.09 3.90 -3.89", "Zn 3.38 3.13 -3.19", "O 0.79 5.53 -4.31"]}, "run_times": ["the ground state of a slab in VASP, in PBEsol and then r²SCAN and then HSE06, with its answer to a field (127 atoms): 2,551 s on 16 vCPUs (AMD EPYC).", "a core hole of a slab in VASP, in PBEsol and then r²SCAN and then HSE06, 4 runs (127 atoms): 895 to 1,468 s each on 16 vCPUs (AMD EPYC)."]}